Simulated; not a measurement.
{"formula": "LaAsSe", "space_group": "P2_1/m", "property": "band gap", "method": {"name": "HSE06, without phonons or spin–orbit coupling", "program": "dft", "known_error": "In our tests HSE06 closed several narrow gaps, of up to 0.3 eV, and an optical one of 0.75 eV. A zero can also be false where the real crystal has a lower symmetry."}, "notes": ["The calculation keeps the crystal's symmetry, so it could miss a gap that needs orbitals or charges to order, or atoms to pair."], "caution": "The crystal's structure or ground state is in some doubt; see the notes after the results.", "values": {"band_gap_eV": 0.0}, "structure": {"cell": {"a": 4.176, "b": 4.039, "c": 9.06, "beta": 91.11}, "sites": [["La", "2e", 0.2377, 0.25, 0.2826], ["As", "2e", 0.6913, 0.25, 0.0063], ["Se", "2e", 0.2553, 0.25, 0.6283]], "relaxed_in": "r²SCAN+rVV10", "starting_structure": "a calculated one, made by putting other elements into a structure from the Materials Project or the Crystallography Open Database and relaxing it with the learned potential PET-OMat"}, "ground_state": {"method": "r²SCAN+rVV10", "program": "dft", "energy_above_hull_meV_per_atom": 13, "band_gap_eV": 0.0, "magnetic_order": "none"}, "notes_on_the_results": {"notes": ["The valence and conduction bands overlap, by at least 0.25 eV.", "The remaining notes are on the crystal's structure and ground state.", "The crystal lies 13 meV per atom above another structure of this formula, one built by analogy with a form of CeAsSe, in space group Pnma."]}, "run_times": {"this_property": ["HSE06 single point with band energies (6 atoms, 120 k-points, bands at 7 k-points): 27 s on 16 vCPUs (AMD EPYC)."]}}